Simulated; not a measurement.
{"formula": "ZrAu4", "space_group": "Pnma", "property": "band gap", "method": {"name": "HSE06, without phonons or spin–orbit coupling", "program": "dft", "known_error": "In our tests HSE06 closed several narrow gaps, of up to 0.3 eV, and an optical one of 0.75 eV. A zero can also be false where the real crystal has a lower symmetry."}, "structure": {"cell": {"a": 5.073, "b": 4.926, "c": 14.461}, "sites": [["Zr", "4c", 0.1563, 0.25, 0.0982], ["Au", "4c", 0.1564, 0.25, 0.2985], ["Au", "4c", 0.1611, 0.25, 0.4996], ["Au", "4c", 0.1607, 0.25, 0.8991], ["Au", "4c", 0.1769, 0.25, 0.6965]], "relaxed_in": "r²SCAN", "starting_structure": "a calculated one from the Materials Project"}, "values": {"band_gap_eV": 0.0, "band_gap_with_spin_orbit_eV": null}, "ground_state": {"method": "r²SCAN", "program": "dft", "energy_above_hull_meV_per_atom": 0, "band_gap_eV": 0.0, "band_gap_with_spin_orbit_eV": 0.0, "magnetic_order": "none"}, "notes_on_the_results": {"notes": ["HSE06 with spin–orbit coupling wasn't run, since so plain a metal would have no gap with it either."]}, "run_times": {"this_property": ["HSE06 single point with band energies (20 atoms, 50 k-points, bands at 13 k-points): 14 min on 16 vCPUs (AMD EPYC)."]}}